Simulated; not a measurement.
{"formula": "CaSi2O5", "space_group": "P-1", "property": "point defect", "of": {"defect": "Li on Ca's site", "site": ["Ca", "2i", 0.113, 0.5291, 0.2134]}, "method": {"name": "DD-RSH-CAM supercell at one k-point, with the atoms held where r²SCAN left them after a search in PBEsol, and corrected for its size", "program": "VASP 6.6.1, with our DFT code for the band gap and the permittivities, and pydefect 0.10.1 for the correction", "known_error": "Four deep acceptors' levels were 0.4 to 1.2 eV deeper than measured."}, "notes": ["Charges from +1 to −1 were calculated, in a supercell of 128 atoms whose images lie 10.4 Å apart. There, at one mean-value k-point, away from Γ, VASP relaxed eleven defect structures with PBEsol, and then, with r²SCAN, the best at each charge that the defect held. A relaxation stops, often at its first step in the second functional, once it is predicted to gain under 4 meV more in the first or 8 meV in the second, and that gain is counted. One that runs out of steps may have up to 50 meV left. The size correction (after Kumagai and Oba) uses a static permittivity of 8.5 to 10.2 by axis. Of two sites it is on the one that is lowest at a charge of −1, by 0.04 eV in PBEsol. Its other charges were started only there, and on another site its levels may differ.", "VASP then ran DD-RSH-CAM on four of the defect's structures and on the perfect cell, with the atoms held. Those are the states that were stable in r²SCAN or might become so, and the hybrid hasn't tested any other charge. The valence-band top is the perfect cell's highest level, moved by r²SCAN's step from its k-point to the true top, and the gap of 9.0 eV is DD-RSH-CAM's by our DFT code. DD-RSH-CAM's share of exact exchange falls from 100% at short range to 33% at long range, which is the inverse of the crystal's electronic permittivity, and is half way between at 0.3 Å.", "This Li has no valence electron left to give once the defect's charge is −1, so at +1 the further holes are on the host's atoms. Only the nearest neighbours are listed, so longer bonds may be left out.", "The remaining notes are on the crystal's structure and ground state.", "The measured crystal that matches it was made under high pressure, and may be only metastable at normal pressure.", "The gap in r²SCAN is typically 20 to 30% too narrow, by our tests."], "caution": "Some of these results are doubtful; see the notes after them.", "values": {"host_band_gap_eV": 8.97, "stable_charges": [1, 0, -1], "further_charges_may_be_stable": true, "transition_levels": [{"charges": "+1/0", "above_valence_band_eV": 0.87, "below_conduction_band_eV": 8.1}, {"charges": "0/-1", "above_valence_band_eV": 2.43, "below_conduction_band_eV": 6.54}]}, "structure": {"cell": {"a": 6.52, "b": 7.243, "c": 7.55, "alpha": 69.52, "beta": 81.62, "gamma": 84.79}, "sites": [["Ca", "2i", 0.113, 0.5291, 0.2134], ["Ca", "2i", 0.318, 0.9587, 0.3202], ["Si", "1a", 0, 0, 0], ["Si", "1h", 0.5, 0.5, 0.5], ["Si", "2i", 0.1581, 0.1841, 0.5785], ["Si", "2i", 0.3, 0.7468, 0.778], ["Si", "2i", 0.3739, 0.3015, 0.93], ["O", "2i", 0.025, 0.8477, 0.2417], ["O", "2i", 0.0696, 0.199, 0.387], ["O", "2i", 0.1204, 0.8054, 0.9339], ["O", "2i", 0.2167, 0.496, 0.9002], ["O", "2i", 0.2496, 0.3998, 0.5386], ["O", "2i", 0.2537, 0.1002, 0.9853], ["O", "2i", 0.3263, 0.9985, 0.6338], ["O", "2i", 0.3846, 0.6893, 0.5809], ["O", "2i", 0.4499, 0.6573, 0.2554], ["O", "2i", 0.4779, 0.2761, 0.1231]], "relaxed_in": "r²SCAN", "starting_structure": "a measured one from the Crystallography Open Database"}, "ground_state": {"method": "r²SCAN", "program": "our DFT code", "energy_above_hull_meV_per_atom": 62, "magnetic_order": "none"}, "notes_on_the_results": {"notes": ["As the Fermi level rises through the gap, the defect's charge goes from +1 to 0, then −1. (+1/0) lies 0.87 eV above the valence-band top and 8.10 eV below the conduction-band bottom. (0/−1) lies 2.43 eV above the valence-band top and 6.54 eV below the conduction-band bottom.", "Counting from the valence-band top, the study from r²SCAN's energies, in HSE06's gap of 6.9 eV, has (0/−1) at 1.58 eV. That puts (0/−1) 5.35 eV below HSE06's conduction-band bottom. That study's energy at a charge of 0 isn't plain r²SCAN's, whose self-interaction tends to spread a carrier. The trapped hole's energy is taken from its orbital, as calculated in the same structure without that carrier.", "At a charge of −1, it has 5 O at 2.08 to 2.54 Å, where Ca had 7 O at 2.31 to 2.56 Å (of which 2 O are now 3.02 to 3.16 Å away), and lies 0.5 Å off the site. At a charge of 0, with one unpaired electron and 79% of the atoms' spin on one O, it has 5 O at 1.93 to 2.49 Å, where Ca had 7 O at 2.31 to 2.56 Å (of which 2 O are now 3.06 to 3.20 Å away), and lies 0.6 Å off the site. At a charge of +1, it has 5 O at 1.93 to 2.31 Å, where Ca had 7 O at 2.31 to 2.56 Å (of which 2 O are now 3.03 to 3.12 Å away), and lies 0.6 Å off the site, and one O atom has moved 1.0 Å towards the defect's site.", "At a charge of +1, DD-RSH-CAM leaves a force of 2.7 eV/Å, net of any in the perfect cell, on an atom, so that state might gain up to some tenths of an eV by relaxing. With self-interaction taken out, the study in r²SCAN traps a hole 1.58 eV from the valence-band top, at a charge of 0. Methods can differ by half an eV or more on such a carrier, even on one structure.", "No starting structure put a second hole into the first one's distortion, so a state with two may lie lower than any here, which would deepen its level or add one.", "In the study in r²SCAN, the last hole at a charge of +1 is bound hardly more deeply, if at all, than one that traps itself in the perfect crystal, which gains 0.84 eV with its self-interaction avoided. So it may belong or pass to the host, and that charge may not be stable. In our tests on nine oxides of Zn, Cd or main-group metals, DD-RSH-CAM's gap was always wider than the measured one, by 0.7 eV on average. So this gap may be too wide, and levels may lie nearer one edge or both than is given.", "Another form of this crystal is 1 meV per atom lower, so this one may be unstable to a distortion that this supercell can't hold."]}, "run_times": {"this_property": ["Our DFT code, r²SCAN DFPT permittivity and Born charges with their ground state (32 atoms, 36 k-points, further k-points of its own for the field's response): 56 s on 16 vCPUs (Intel Xeon).", "Our DFT code, RPA@r²SCAN dielectric matrix at one q-point with its ground state (32 atoms, 2 k-points, 1,377 empty bands, 150 eV screening cutoff): 30 s on 16 vCPUs (AMD EPYC).", "Our DFT code, DD-RSH-CAM single point (32 atoms, 18 k-points): 1.9 min on 16 vCPUs (AMD EPYC).", "Our DFT code, DD-RSH-CAM's screened stand-in single point with band energies (32 atoms, 18 k-points, bands at 2 k-points): 2.3 min on 16 vCPUs (AMD EPYC).", "Our DFT code, r²SCAN single point (32 atoms, 36 k-points): 7 s on 16 vCPUs (AMD EPYC).", "Our DFT code, HSE06 single point with band energies (32 atoms, 18 k-points, bands at 2 k-points): 1.8 min on 16 vCPUs (AMD EPYC).", "Our DFT code, r²SCAN single point with band energies (32 atoms, 60 k-points, bands at 4 k-points): 11 s on 16 vCPUs (AMD EPYC).", "Our DFT code, r²SCAN DFPT Γ-point phonons, permittivity and Born charges with their ground state (32 atoms, 36 k-points, further k-points of its own for the field's response): 86 s on 16 vCPUs (AMD EPYC).", "pydefect, finite-size charge corrections, 23 runs: 2 to 5 s each on 4 vCPUs, summing to 63 s.", "Its runs, timed or not, include those on the perfect crystal, and the semilocal search for the defect's structures."]}}